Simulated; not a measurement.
{"formula": "CsIn2TiBr6", "space_group": "Cm", "property": "magnetic ground state among collinear orders", "method": {"name": "r²SCAN+U+rVV10 (U = 1.4 eV on Ti)", "program": "dft", "known_error": "On oxides and halides with a U in our tests, it told rightly whether a magnet has a net moment or is an antiferromagnet in 158 of 184, missed measured ordered moments by 0.3 μB on average, and gave an order to 10 of 11 that really have none. Its competing phases and elements may have used any of our builds. Put on one zero, their energies agreed within 0.13 meV per atom in nine of ten, but about one magnetic run in fifty ended in another state."}, "notes": ["The moments are spins alone, and a site's is that within a sphere whose radius is about 0.4 of its atom's shortest bond.", "In our tests on five chlorides and bromides, the gap in r²SCAN with a U was up to 1.5 eV too narrow.", "A U can give moments to a compound with one d electron that really has none, as it does the metal SrVO₃, and VO₂, whose ions really pair.", "With a U, an order of the d orbitals can distort a crystal far more than it really does."], "caution": "Some of these results are doubtful; see the notes after them.", "structure": {"cell": {"a": 12.031, "b": 9.277, "c": 7.615, "beta": 128.98}, "sites": [["Cs", "2a", 0, 0, 0], ["In", "4b", 0.0286, 0.3284, 0.5089], ["Ti", "2a", 0.3027, 0, 0.8069], ["Br", "2a", 0.014, 0, 0.5064], ["Br", "2a", 0.5634, 0, 0.0951], ["Br", "4b", 0.2706, 0.2078, 0.0108], ["Br", "4b", 0.2931, 0.2016, 0.5548]], "relaxed_in": "r²SCAN+U+rVV10 (U = 1.4 eV on Ti)", "starting_structure": "a calculated one from the Alexandria database"}, "values": {"magnetic_order": "antiferromagnetic", "kind_of_order_is_decided_in_this_method": true, "net_moment_μB_per_formula_unit": 0.0, "site_moments_μB": {"Ti": [0.87, -0.87]}, "list_of_orders": [{"order": "the ground state's order (spins opposed in half of the Ti–Ti pairs at 7.60 Å and all at 7.61 Å)", "energy_meV_per_magnetic_atom": -1.3}, {"order": "spins opposed in none of the Ti–Ti pairs at 7.60 Å and all at 7.61 Å", "energy_meV_per_magnetic_atom": -1.1}, {"order": "spins opposed in all of the Ti–Ti pairs at 7.60 Å and all at 7.61 Å", "energy_meV_per_magnetic_atom": -0.9}, {"order": "spins opposed in half of the Ti–Ti pairs at 7.60 Å and none at 7.61 Å", "energy_meV_per_magnetic_atom": -0.8}, {"order": "parallel spins", "energy_meV_per_magnetic_atom": 0}]}, "ground_state": {"method": "r²SCAN+U+rVV10", "program": "dft", "energy_above_hull_meV_per_atom": 21}, "notes_on_the_results": {"notes": ["By their coarse meshes of k-points, the list's energies can be several meV off.", "The crystal's relaxation began in space group R3 with 10 atoms in the primitive cell, and didn't keep that symmetry.", "Spins are opposed in half of the Ti–Ti pairs at 7.60 Å and in 2/3 at 7.62 Å. The spins form alternating (1 1 −1) layers, 5.9 Å apart. With its spins parallel, the net moment is 1.00 μB per formula unit, which counts the spin outside the spheres too. The spins lie 7.6 Å or more apart and hardly couple, so they would be paramagnetic at all but the lowest temperatures.", "This is the lowest state found from 11 collinear starts. The list's distances and energies, per Ti, are from rougher runs with fewer k-points, on the structure relaxed from parallel spins. With the full k-points, and relaxed only where that promised a gain, this state lies 1.1 meV per Ti below parallel spins. Relaxing this order promised next to no gain, so its structure is the one to which the parallel start relaxed. The list leaves out further states, from −0.6 up.", "The electrons with a U may settle in several states, and this is the lowest that a search found in this cell. The orbitals with a U have less symmetry than the starting structure, and the atoms were free to follow. A run that starts from free atoms' orbitals, with high parallel spins, ends instead in a metal. That lies 35 meV per atom above the lowest state that a search of the orbitals finds, with both on a starting guess that a learned potential had relaxed and DFT hadn't."]}}